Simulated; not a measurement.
{"formula": "Ca3Ni2In5", "space_group": "P4/mbm", "property": "relaxed structure and formation energy", "method": {"name": "r²SCAN", "program": "dft", "known_error": "On alloys and other crystals with few anions or none in our tests, it missed measured formation enthalpies by 0.05 eV per atom and volumes by 1.5% on average. Its competing phases and elements may have used any of our builds. Put on one zero, their energies agreed within 0.13 meV per atom in nine of ten, but about one magnetic run in fifty ended in another state."}, "notes": ["A learned potential took the relaxation's first steps, and DFT finished it. No distortion of lower symmetry was looked for, except any that an order of spins or orbitals brings, so the crystal may be unstable against one.", "The hull is built from a list of measured and predicted phases of these elements, in the same method. Most of those were relaxed by a learned potential and then loosely by DFT, which in a few left the potential's cell as it was.", "In our tests the cohesive energies of 22 transition metals missed by 0.4 eV per atom on average, and a compound carries its elements' errors in proportion.", "The states at the Fermi level are averaged over about 0.1 eV.", "A label such as Ca1 counts that element's sites, in the structure's order.", "The formation energy is relative to fcc Ca, ferromagnetic fcc Ni and tetragonal In.", "Our list of phases has no other structure of this formula, so none was compared."], "structure": {"cell": {"a": 10.421, "c": 4.156}, "sites": [["Ca", "2a", 0, 0, 0], ["Ca", "4g", 0.1771, 0.6771, 0], ["Ni", "4g", 0.3826, 0.8826, 0], ["In", "2c", 0, 0.5, 0.5], ["In", "8j", 0.0682, 0.2215, 0.5]], "relaxed_in": "r²SCAN", "before_relaxation": {"source": "a calculated one from the Alexandria database", "space_group": "P4/mbm", "cell": {"a": 10.669, "c": 4.088}, "sites": [["Ca", "2a", 0, 0, 0], ["Ca", "4g", 0.1774, 0.6774, 0], ["Ni", "4g", 0.3828, 0.8828, 0], ["In", "2c", 0, 0.5, 0.5], ["In", "8j", 0.0673, 0.2205, 0.5]]}}, "values": {"formation_energy_eV_per_atom": -0.446, "energy_above_hull_meV_per_atom": 28, "cohesive_energy_eV_per_atom": 3.2, "band_gap_eV": 0.0, "states_at_fermi_level_per_eV_per_atom": 0.45, "unenhanced_sommerfeld_coefficient_mJ_per_K2_per_mol_of_atoms": 1.07, "density_g_per_cm3": 5.97, "volume_Å3_per_atom": 22.57, "magnetic_order": "none", "dimensions_of_bonding": 3, "is_polar": false, "nearest_neighbours_Å": {"Ni–In": 2.7, "Ca–Ni": 3.03, "Ca–In": 3.19}, "neighbours": {"Ca1": "8 In at 3.19 Å and 4 Ca at 3.84 Å", "Ca2": "3 Ni (1 at 3.03 and 2 at 3.13 Å), 10 In (2 at 3.34, 4 at 3.40 and 4 at 3.46 Å) and 2 Ca at 3.84 Å", "Ni": "6 In (2 at 2.70 and 4 at 2.72 Å) and 3 Ca (1 at 3.03 and 2 at 3.13 Å)", "In1": "4 Ni at 2.70 Å, 4 In at 2.99 Å and 4 Ca at 3.34 Å", "In2": "2 Ni at 2.72 Å, 4 In (1 at 2.99, 1 at 3.10 and 2 at 3.42 Å) and 6 Ca (2 at 3.19, 2 at 3.40 and 2 at 3.46 Å)"}, "shortest_distances_of_other_pairs_Å": {"Ni–Ni": 3.46}, "lowest_mixture_of_other_formulas": [{"formula": "CaIn2", "space_group": "P6_3/mmc", "share_of_atoms": 0.6, "formation_energy_eV_per_atom": -0.594, "structure_is_from": "the Materials Project"}, {"formula": "CaIn", "space_group": "I4/mmm", "share_of_atoms": 0.2, "formation_energy_eV_per_atom": -0.586, "structure_is_from": "the Materials Project"}, {"formula": "Ni", "share_of_atoms": 0.2}], "energy_above_that_mixture_meV_per_atom": 28}, "notes_on_the_results": {"notes": ["The relaxed crystal is itself among the listed phases, one from Alexandria.", "No lower state came from starting with parallel or opposed spins."]}, "run_times": {"relaxation_and_ground_state": ["The learned potential PET-OMat, first guess at the structure, which DFT may not use (20 atoms): 9 s on 4 vCPUs (Intel Xeon).", "r²SCAN single point, 3 runs (20 atoms): from 39 s (80 k-points, light settings) to 52 s (24 k-points, spin-polarised) on 4 vCPUs (Intel Xeon), summing to 2.3 min.", "r²SCAN single point, 9 runs: from 11 s (20 atoms, 80 k-points, spin-polarised, light settings) to 49 s (40 atoms, 54 k-points, spin-polarised, light settings) on 16 vCPUs, summing to 3.5 min.", "r²SCAN relaxation, 2 runs (20 atoms): 11 s (80 k-points, 4 steps) and 12 s (192 k-points, 5 steps) on 16 vCPUs (AMD EPYC).", "r²SCAN single point with band energies (20 atoms, 108 k-points, bands at 78 k-points): 36 s on 16 vCPUs (Intel Xeon).", "Together these used 82 vCPU-minutes."]}}